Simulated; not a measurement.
{"formula": "Sc5Zr", "space_group": "Amm2", "property": "Bader charges", "method": {"name": "r²SCAN, with Bader's analysis of the density", "program": "our DFT code", "known_error": "In our tests on over 100 crystals, our DFT code's and VASP's mean charges of an element differed by 0.01 e in the median, and by about 0.3 e at most, in perchlorates, where our DFT code's match a calculation with all the electrons."}, "notes": ["A Bader charge is not an oxidation state: in a salt it's usually smaller, and in an alloy it also counts how the atoms share the space.", "Our own script averages the atoms' charges, and gives any maximum of the density on a bond between two like atoms of a non-metal or metalloid to those atoms.", "Electrons between the atoms, as in an electride, count as an atom's unless the density has a maximum there.", "The remaining notes are on the crystal's structure and ground state.", "r²SCAN can give a metal moments that are too large, or that the real one lacks, and can choose the wrong order."], "caution": "Some of these results are doubtful; see the notes after them.", "structure": {"cell": {"a": 5.229, "b": 3.288, "c": 17.123}, "sites": [["Sc", "2a", 0, 0, 0], ["Sc", "2a", 0, 0, 0.331], ["Sc", "2a", 0, 0, 0.6631], ["Sc", "2b", 0.5, 0, 0.2189], ["Sc", "2b", 0.5, 0, 0.8896], ["Zr", "2b", 0.5, 0, 0.5527]], "relaxed_in": "r²SCAN", "starting_structure": "a calculated one from the Alexandria database"}, "values": {"mean_charges_e": {"Sc": null, "Zr": -2.26}, "mean_basin_volumes_Å3": {"Sc": 19.9, "Zr": 43.1}, "electrons_outside_the_atoms_per_formula_unit": null}, "ground_state": {"method": "r²SCAN", "program": "our DFT code", "energy_above_hull_meV_per_atom": 19, "magnetic_order": "ferrimagnetic", "kind_of_order_is_decided_in_this_method": false}, "notes_on_the_results": {"notes": ["The density has maxima away from the nuclei, whose 0.54 electrons per formula unit belong to no atom.", "Some are so faint that a small change of the density could remove them. Sc has +0.56 e with them and about +0.45 without, so its charge is not settled.", "The basins leave out 3% of the cell, where the density is under 0.001 electrons per bohr³ or belongs to no atom.", "The remaining notes are on the crystal's structure and ground state.", "Another structure of this formula, one from Alexandria in space group Cm, lies 10 meV per atom below the crystal.", "The magnetic order is undecided, since the lowest states are too close to rank with confidence."]}, "run_times": {"this_property": ["Our DFT code, r²SCAN single point with Bader charges (12 atoms, 432 k-points, spin-polarised): 1.9 min on 16 vCPUs (AMD EPYC)."]}}